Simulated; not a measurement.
{"formula": "Ni2VBO6", "space_group": "Pnma", "property": "magnetic ground state among collinear orders", "method": {"name": "r²SCAN+U (U = 2.4 eV on Ni and 1 eV on V)", "program": "dft", "known_error": "On oxides and halides with a U in our tests, it told rightly whether a magnet has a net moment or is an antiferromagnet in 158 of 184, missed measured ordered moments by 0.3 μB on average, and gave an order to 10 of 11 that really have none. Its competing phases and elements may have used any of our builds. Put on one zero, their energies agreed within 0.13 meV per atom in nine of ten, but about one magnetic run in fifty ended in another state."}, "notes": ["The moments are spins alone, and a site's is that within a sphere whose radius is about 0.4 of its atom's shortest bond.", "A label such as O4 counts that element's sites, in the structure's order.", "In our tests on oxides of divalent Mn or Ni, the gap in r²SCAN with a U was mostly too narrow, by up to 1.8 eV."], "caution": "Some of these results are doubtful; see the notes after them.", "values": {"magnetic_order": "antiferromagnetic", "kind_of_order_is_decided_in_this_method": true, "net_moment_μB_per_formula_unit": 0.0, "site_moments_μB": {"Ni": [1.66, -1.66], "O4": [0.05, -0.05]}, "list_of_orders": [{"order": "the ground state's order (spins opposed in none of the Ni–Ni pairs at 2.89 Å and all at 3.05 Å)", "energy_meV_per_magnetic_atom": -2.4}, {"order": "spins opposed in all of the Ni–Ni pairs at 2.89 Å and all at 3.05 Å", "energy_meV_per_magnetic_atom": -1.9}, {"order": "spins opposed in half of the Ni–Ni pairs at 2.89 Å and half at 3.05 Å", "energy_meV_per_magnetic_atom": -1.1}, {"order": "spins opposed in 1/4 of the Ni–Ni pairs at 2.89 Å and 3/4 at 3.05 Å", "energy_meV_per_magnetic_atom": -0.9}, {"order": "parallel spins", "energy_meV_per_magnetic_atom": 0}]}, "structure": {"cell": {"a": 9.746, "b": 8.52, "c": 4.401}, "sites": [["Ni", "8d", 0.1347, 0.0708, 0.0165], ["V", "4c", 0.4185, 0.25, 0.0309], ["B", "4c", 0.2283, 0.25, 0.588], ["O", "4c", 0.0786, 0.25, 0.7133], ["O", "4c", 0.228, 0.25, 0.2634], ["O", "8d", 0.0401, 0.5921, 0.7442], ["O", "8d", 0.2039, 0.6159, 0.2417]], "relaxed_in": "r²SCAN+U (U = 2.4 eV on Ni and 1 eV on V)", "starting_structure": "a guess, made by putting other elements into another crystal's structure, and relaxing or resizing it with learned potentials"}, "ground_state": {"method": "r²SCAN+U", "program": "dft", "energy_above_hull_meV_per_atom": 6}, "notes_on_the_results": {"notes": ["By their coarse meshes of k-points, the list's energies can be several meV off.", "Spins are parallel out to 2.89 Å, and opposed in all of the Ni–Ni pairs at 3.05 Å and in none at 3.37 Å. The spins form (010) layers 1.2 to 3.1 Å apart, two up and two down.", "This is the lowest state found from 35 collinear starts. The list's distances and energies, per Ni, are from rougher runs with fewer k-points, on the structure relaxed from parallel spins. With the full k-points, and relaxed only where that promised a gain, this state lies 2.3 meV per Ni below parallel spins. Relaxing this order promised next to no gain, so its structure is the one to which the parallel start relaxed. The list leaves out further states, from −0.8 up."]}}